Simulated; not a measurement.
{"formula": "AgScV2O7", "space_group": "C2", "property": "Seebeck coefficient against doping and temperature", "of": {"carriers": "electrons"}, "method": {"name": "Boltzmann equation at a constant relaxation time, on HSE06's bands with spin–orbit coupling, as our own script fitted them to its levels and r²SCAN's", "program": "The DFT code and BoltzTraP2 26.3.1", "known_error": "In our only tests with gaps over 1 eV in r²SCAN, on three oxides and TiCoSb, whose gaps reach 2.2 eV, it fell short of all 14 measured coefficients, typically by a third."}, "notes": ["BoltzTraP2 interpolated the bands from 208 k-points that symmetry leaves distinct, and misses further points near the edges by about 1 meV.", "Each mass is that of one parabolic band with as many electrons and the same conductivity or Seebeck coefficient.", "The values without an axis are for grains of all orientations side by side. In so low a symmetry the axes are the conductivity's principal ones, which are found anew at each doping and temperature.", "While one sign of carrier conducts, the coefficient depends on how the relaxation time changes with energy, and not on its length. The second set of values has scattering in proportion to the density of states, which in doped crystals missed measurements by more, nearly always falling short, and sometimes had the wrong sign.", "Doping only moves the Fermi level in the static crystal's bands, which is crude at 10²¹ per cm³. Phonon drag and polarons are left out, and whether the crystal can be so doped or so heated isn't calculated.", "The remaining notes are on the crystal's structure and ground state.", "r²SCAN puts Cu's and Ag's filled d levels too high, so such a compound's gap is typically 0.8 to 1.5 eV too narrow, and can close."], "caution": "Some of these results are doubtful; see the notes after them.", "values": {"net_doping_per_cm3": [1e+18, 1e+19, 1e+20, 1e+21], "seebeck_coefficient_microvolt_per_K": {"300 K": [-673, -475, -280, -108], "600 K": [-764, -566, -369, -181], "900 K": [-811, -612, -414, -220]}, "seebeck_coefficient_with_scattering_by_density_of_states_microvolt_per_K": {"300 K": [-606, -408, -218, -53], "600 K": [-700, -501, -304, -118], "900 K": [-754, -556, -358, -165]}, "seebeck_coefficient_by_axis_microvolt_per_K": {"best conducting": {"300 K": [-681, -483, -287, -111], "600 K": [-764, -566, -368, -177], "900 K": [-806, -608, -410, -214]}, "second": {"300 K": [-661, -463, -268, -94], "600 K": [-754, -556, -359, -174], "900 K": [-807, -609, -411, -218]}, "third": {"300 K": [-665, -468, -282, -187], "600 K": [-828, -630, -433, -248], "900 K": [-865, -666, -468, -270]}}, "conductivity_over_relaxation_time_1e18_per_ohm_m_s": {"300 K": [0.012, 0.12, 1.1, 9.4], "600 K": [0.0081, 0.081, 0.8, 7.1], "900 K": [0.0059, 0.059, 0.58, 5.3]}, "conductivity_over_relaxation_time_by_axis_1e18_per_ohm_m_s": {"best conducting": {"300 K": [0.02, 0.2, 2.0, 17], "600 K": [0.015, 0.15, 1.4, 13], "900 K": [0.01, 0.1, 1.0, 9.3]}, "second": {"300 K": [0.013, 0.13, 1.3, 9.6], "600 K": [0.0085, 0.085, 0.83, 7.0], "900 K": [0.0059, 0.059, 0.59, 5.3]}, "third": {"300 K": [0.0015, 0.015, 0.14, 1.2], "600 K": [0.0014, 0.014, 0.14, 1.4], "900 K": [0.0013, 0.013, 0.13, 1.3]}}, "fermi_level_above_the_conduction_band_bottom_eV": {"300 K": [-0.14, -0.08, -0.01, 0.07], "600 K": [-0.34, -0.22, -0.1, 0.03], "900 K": [-0.57, -0.4, -0.22, -0.03]}, "conductivity_mass_in_electron_masses": {"300 K": [2.4, 2.4, 2.5, 3.0], "600 K": [3.5, 3.5, 3.5, 4.0], "900 K": [4.8, 4.8, 4.8, 5.3]}, "seebeck_mass_in_electron_masses": {"300 K": [4.0, 4.0, 4.0, 4.0], "600 K": [4.1, 4.1, 4.1, 4.1], "900 K": [3.9, 3.9, 3.9, 3.8]}, "highest_power_factor_over_relaxation_time_1e10_W_per_m_K2_s": {"300 K": 12, "600 K": 23, "900 K": 26}, "doping_at_that_power_factor_per_cm3": {"300 K": 4e+20, "600 K": 1e+21, "900 K": 1e+21}, "seebeck_coefficient_at_that_power_factor_microvolt_per_K": {"300 K": -162, "600 K": -181, "900 K": -220}, "gap_of_these_bands_eV": 3.27}, "structure": {"cell": {"a": 7.296, "b": 8.554, "c": 4.951, "beta": 103.48}, "sites": [["Ag", "2a", 0, 0, 0], ["Sc", "2a", 0, 0.6077, 0], ["V", "4c", 0.2082, 0.2661, 0.4141], ["O", "2b", 0, 0.1931, 0.5], ["O", "4c", 0.1252, 0.7846, 0.2859], ["O", "4c", 0.1613, 0.4393, 0.2528], ["O", "4c", 0.2239, 0.635, 0.8028]], "relaxed_in": "r²SCAN", "starting_structure": "a calculated one from the Open Quantum Materials Database"}, "ground_state": {"method": "r²SCAN", "program": "dft", "energy_above_hull_meV_per_atom": 0, "magnetic_order": "none"}, "notes_on_the_results": {"notes": ["The bands are r²SCAN's, corrected by a fit to HSE06's own levels at 52 k-points. Near the edges the fit misses a point that is left out of it by about 3 meV, on average.", "The bands have a gap of 3.27 eV, against a gap of 2.07 eV in r²SCAN with spin–orbit coupling.", "Within 0.3 eV of their bottom, the conduction bands have minima at a point near k = (0.49, 0.01, 0.01) (2 valleys), at a point near k = (0.47, 0, −0.13) (2 valleys, in one spin–orbit branch, 0.14 eV higher) and at a point near k = (0.47, 0, −0.14) (2 valleys, in one spin–orbit branch, 0.16 eV higher). Here k is in the reciprocal axes of the conventional cell. Valleys with a barrier of under 15 meV between them count as one. Where the coupling parts the spins, a valley that is named for a point may lie beside it.", "The highest power factor is sought among the dopings of 10¹⁷ to 10²¹ per cm³ that give the coefficient the carriers' own sign, and leave the Fermi level within 0.5 eV of the gap. At 600 and 900 K it is still rising at one of those limits."]}, "run_times": {"this_property": ["r²SCAN+SOC single point with band energies, 5 runs (11 atoms, 60 k-points): from 21 s (bands at 13 k-points) to 43 s (bands at 79 k-points) on 16 vCPUs (Intel Xeon), summing to 2.5 min.", "Gaussian-process model of a hybrid's correction to the bands, 3 runs: 2 to 3 s each on 4 vCPUs (AMD EPYC), summing to 7 s.", "HSE06+SOC single point with band energies, 2 runs (11 atoms, 24 k-points, light settings): 2.9 min (bands at 18 k-points) and 3.9 min (bands at 23 k-points) on 16 vCPUs (Intel Xeon).", "BoltzTraP2, band interpolation and Boltzmann transport (11 atoms, 18 bands, 208 irreducible k-points): 7 s on 4 vCPUs (AMD EPYC).", "BoltzTraP2, band interpolation and search for valleys (11 atoms, 18 bands, 208 irreducible k-points): 3 s on 4 vCPUs (AMD EPYC).", "Together these used 2.5 vCPU-hours."]}}